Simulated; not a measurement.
{"formula": "ScZrRhCu", "space_group": "F-43m", "property": "plasma frequency and Fermi velocity", "method": {"name": "r²SCAN", "program": "The DFT code and BoltzTraP2 26.3.1", "known_error": "In our tests on 28 metals, its plasma frequencies missed the measured ones by 13% in the median and were mostly too high, most of all in the magnets Fe and FeSn, at 1.7 and 2.6 times the measured."}, "notes": ["BoltzTraP2 interpolated the bands from 104 irreducible k-points. The sums over the Fermi surface are at 300 K, without spin–orbit coupling. The plasma frequency is Drude's, unscreened. All electrons are taken to have one mean free path λ, which isn't calculated. Correlations that make electrons heavier are left out."], "values": {"plasma_frequency_eV": 4.52, "rms_fermi_velocity_1e5_m_per_s": 4.36, "resistivity_times_mean_free_path_1e-16_ohm_m2": 10.9}, "structure": {"cell": {"a": 6.503}, "sites": [["Sc", "4a", 0, 0, 0], ["Zr", "4b", 0.5, 0.5, 0.5], ["Rh", "4c", 0.25, 0.25, 0.25], ["Cu", "4d", 0.75, 0.75, 0.75]], "relaxed_in": "r²SCAN", "starting_structure": "a calculated one from the Alexandria database"}, "ground_state": {"method": "r²SCAN", "program": "dft", "energy_above_hull_meV_per_atom": 58, "magnetic_order": "none"}, "notes_on_the_results": {"notes": ["On their own k-mesh, these sums have 0.71 states per eV and atom at the Fermi level."]}, "run_times": {"this_property": ["r²SCAN single point with band energies, 3 runs (4 atoms, 9×9×9 k-mesh): from 6 s (bands at 45 k-points) to 17 s (bands at 320 k-points) on 4 vCPUs (AMD EPYC), summing to 31 s.", "BoltzTraP2, band interpolation and Boltzmann transport, 2 runs (4 atoms, 4 bands): 5 s (45 irreducible k-points) and 5 s (104 irreducible k-points) on 4 vCPUs (AMD EPYC).", "Together these used 2.7 vCPU-minutes."]}}